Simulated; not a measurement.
{"formula": "Li6V5O12", "space_group": "P1", "property": "refractive index and optical absorption", "method": {"name": "r²SCAN+U by independent particles, moved to HSE06's gap, without excitons, local fields, phonons or spin–orbit coupling", "program": "dft", "known_error": "We have no test on magnets, and in our tests on 54 other crystals with direct gaps over 1.2 eV, it missed the refractive index measured below the gap by 3% on average."}, "notes": ["HSE06 can hold up moments and open a false gap in a compound that is really a metal, as many with one d electron or a mixed valence are.", "The onsets share the error of HSE06's gap. In our tests on seven magnetic oxides of Ti or V, HSE06's gap was 0.9 to 2.2 eV wider than the measured one.", "Coordinates of k are in the reciprocal axes of the conventional cell.", "The remaining notes are on the crystal's structure and ground state.", "In our tests on oxides, the gap in r²SCAN with a U missed measured ones by 0.5 eV on average, and was about as often too wide as too narrow.", "r²SCAN+U can choose the wrong magnetic order, or give one to a crystal that really has none."], "caution": "Some of these results are doubtful; see the notes after them.", "values": {"refractive_index_at_long_wavelengths": 2.6, "electronic_permittivity": 6.77, "refractive_index_at_589_nm": 2.54, "refractive_index_at_589_nm_by_polarisation": {"at 46° from c": 1.97, "at 45° from c": 2.43, "at 27° from a": 3.09}, "birefringence_at_long_wavelengths": 0.545, "birefringence_at_589_nm": 1.127, "abbe_number": null, "onset_of_direct_absorption_at_1_per_μm_eV": 1.48, "onset_above_band_gap_eV": 0.21, "onset_of_direct_absorption_at_10_per_μm_eV": 1.52, "direct_absorption_at_589_nm_per_μm": 19, "efficiency_of_an_ideal_solar_cell_0.5_μm_thick_by_direct_absorption_percent": 26.3}, "structure": {"cell": {"a": 4.95, "b": 4.971, "c": 9.371, "alpha": 93.38, "beta": 93.63, "gamma": 115.97}, "sites": [["Li", "1a", 0, 0, 0], ["Li", "1a", 0.0607, 0.398, 0.2422], ["Li", "1a", 0.257, 0.2308, 0.7549], ["Li", "1a", 0.5682, 0.9129, 0.7432], ["Li", "1a", 0.6617, 0.2983, 0.9918], ["Li", "1a", 0.7766, 0.739, 0.2461], ["V", "1a", 0.3524, 0.6566, 0.993], ["V", "1a", 0.4197, 0.0835, 0.2395], ["V", "1a", 0.5021, 0.5115, 0.5024], ["V", "1a", 0.8591, 0.154, 0.4974], ["V", "1a", 0.9295, 0.5915, 0.7531], ["O", "1a", 0.108, 0.728, 0.1347], ["O", "1a", 0.1457, 0.1533, 0.3792], ["O", "1a", 0.1974, 0.4985, 0.621], ["O", "1a", 0.2766, 0.9192, 0.8704], ["O", "1a", 0.384, 0.3528, 0.1294], ["O", "1a", 0.5168, 0.8321, 0.384], ["O", "1a", 0.6093, 0.2504, 0.6287], ["O", "1a", 0.6258, 0.6228, 0.8844], ["O", "1a", 0.6789, 0.007, 0.1205], ["O", "1a", 0.7523, 0.4056, 0.3695], ["O", "1a", 0.8587, 0.8584, 0.6232], ["O", "1a", 0.9993, 0.3365, 0.8848]], "relaxed_in": "r²SCAN+U (U = 1 eV on V)", "starting_structure": "a calculated one from the Materials Project"}, "ground_state": {"method": "r²SCAN+U", "program": "dft", "energy_above_hull_meV_per_atom": 48, "magnetic_order": "ferromagnetic", "kind_of_order_is_decided_in_this_method": false}, "notes_on_the_results": {"notes": ["Every transition is moved up by 1.09 eV, which makes the least direct gap 1.48 eV, as in HSE06. The band gap in HSE06 is 1.27 eV, and without phonons nothing is absorbed between the two.", "The transition across r²SCAN+U's least direct gap, at the zone-boundary point k = (0, 0, 0.5), is weak: its Kane energy 2|p|²/m is 0.09 eV, as a mean over polarisations. No transition at that point up to 3.0 eV higher has a mean Kane energy of 1 eV. But absorption is strong just above that gap, so the transition across the least direct gap doesn't describe the edge.", "The polarisations' onsets lie close together: their spread, from where one reaches 1 per μm to where all do, is 0.04 eV.", "Up to 8 eV, the mean ε₂, smoothed by 0.1 eV, has a peak of 6.2 at 1.6 eV.", "Light of 589 nm lies above the direct gap, so the index there is the real part of a complex one, which we haven't tested and which can change fast with the wavelength. The mean index doesn't rise from 656 nm to 486, where it is 2.96 and 2.01, so it has no Abbe number.", "Sunlight (AM1.5G) offers 36.6 mA/cm² above the band gap of 1.27 eV, of which a film 500 nm thick on a mirror, with no reflection at its front, absorbs 29.4 by direct transitions. With only the radiative loss of a perfect absorber with that gap, a film's efficiency would be 26.3%. That is as uncertain as the absorption near the edge.", "The shift exceeds the gap that it corrects, so the strength of the absorption near the edge is uncertain. Where that absorption is strong, the index is uncertain too, even at long wavelengths. In a magnet one shift for all transitions is crude, and those within an ion's own shell, which colour many such crystals, are missing.", "The remaining notes are on the crystal's structure and ground state.", "The magnetic order is undecided, since the lowest states are too close to rank with confidence.", "The gap depends on the order: in r²SCAN+U and on the same k-points, another state, with a net moment of 3.0 μB per formula unit, has a gap that is 0.16 eV wider."]}, "run_times": {"this_property": ["HSE06 single point with band energies (23 atoms, 32 k-points, bands at 10 k-points, spin-polarised): 1.8 min on 16 vCPUs (AMD EPYC).", "r²SCAN+U single point with independent-particle optics (23 atoms, 196 k-points, 98-point k-mesh for the optics, 159 bands, k·p interpolation between the k-points, spin-polarised): 2.5 min on 16 vCPUs (Intel Xeon).", "r²SCAN+U single point with independent-particle optics (23 atoms, 196 k-points, 1 k-point for the optics, 51 empty bands, spin-polarised): 3.3 min on 16 vCPUs (Intel Xeon).", "Together these used 2.0 vCPU-hours."]}}